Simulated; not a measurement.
{"formula": "TiNi", "space_group": "Pm-3m", "property": "the thermal expansion, the Grüneisen parameter, and the volume and bulk modulus when warm", "method": {"name": "quasi-harmonic phonons, starting from the crystal as relaxed in r²SCAN", "program": "The DFT code; the learned potential PET-OMAD; the learned potential PET-MAD; the learned potential PET-OMat", "settings": {"functional": "r2SCAN", "axes": false}, "run_in": "r²SCAN", "in_general": "Phonons at a few wavevectors are calculated with the crystal pulled and pushed, after relaxing it in the chosen functional. Grüneisen's relation gives the expansion, at the volume of 0 K. Further anharmonicity and magnetic disorder are left out. For 50 simple crystals at 300 K, PBEsol and r²SCAN were typically 5–10% off measurement, and one time in ten a quarter off (Adachi, 2009; Corruccini and Gniewek, 1961; others). The DFT code gives the forces and stresses. Our own scripts take the compliance and the phonons by finite differences, and sum over the modes. Learned potentials, on structures that they relaxed, usually guide the choice of wavevectors and swelling."}, "structure": {"cell": {"a": 2.988}, "sites": [["Ti", "1a", 0, 0, 0], ["Ni", "1b", 0.5, 0.5, 0.5]], "relaxed_in": "r²SCAN", "starting_structure": "a calculated one from the Materials Project"}, "values": {"mean_linear_thermal_expansion_at_300_K_by_r²SCAN_in_10⁻⁶/K": null, "mean_linear_thermal_expansion_from_300_to_1000_K_by_r²SCAN_in_10⁻⁶/K": null, "mean_Grüneisen_parameter_at_300_K_by_r²SCAN": null, "thermal_pressure_coefficient_at_300_K_by_r²SCAN_in_MPa/K": null, "Reuss_bulk_modulus_at_300_K_by_r²SCAN_in_GPa": null, "heat_capacity_at_constant_pressure_at_300_K_by_r²SCAN_in_J/(K·mol_of_atoms)": null, "volume_at_300_K_with_vibrations_by_r²SCAN_in_Å³_per_atom": null, "mean_linear_thermal_expansion_at_300_K_in_the_full_quasi-harmonic_approximation_by_r²SCAN_in_10⁻⁶/K": null, "share_of_the_positive_part_of_the_expansion_at_300_K_that_modes_with_a_negative_Grüneisen_parameter_cancel_by_r²SCAN_in_%": null}, "notes_on_the_results": {"notes": ["Thermal expansion, quasi-harmonic to first order, in the DFT code with r²SCAN. There is no quasi-harmonic expansion, since in the learned potentials PET-OMAD, PET-MAD and PET-OMat, which relax the structure in place of DFT, the crystal has imaginary modes of 76i, 100i and 70i cm⁻¹ at rest or under a slight strain, and in DFT too a frozen phonon at q = (1/3, 1/3, 1/3) that moves Ni the furthest lowers its energy, by 13.6 meV per atom with nothing relaxed. Here q is in the reciprocal axes of the conventional cell."]}, "run_times": {"this_calculation": ["The learned potential PET-OMAD, relaxation, and quasi-harmonic phonons in supercells (2-atom unit cell): 30 s on 4 vCPUs (AMD EPYC).", "The learned potential PET-MAD, relaxation, and quasi-harmonic phonons in supercells (2-atom unit cell): 41 s on 4 vCPUs (AMD EPYC).", "The learned potential PET-OMat, relaxation, and quasi-harmonic phonons in supercells (2-atom unit cell): 33 s on 4 vCPUs (AMD EPYC).", "The learned potential PET-MAD, search for soft phonons and shears in small supercells, with nothing relaxed (2-atom unit cell, 13 irreducible q-points): 28 s on 4 vCPUs (AMD EPYC).", "The learned potential PET-OMat, search for soft phonons and shears in small supercells, with nothing relaxed (2-atom unit cell, 13 irreducible q-points): 22 s on 4 vCPUs (AMD EPYC).", "r²SCAN single point, 2 runs (6 atoms, 1,152 k-points): 8 to 19 s each on 4 vCPUs.", "Together these used 12 vCPU-minutes."]}}